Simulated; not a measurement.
{"formula": "Rh5In4Ga", "space_group": "P4/mmm", "property": "Bader charges", "method": {"name": "r²SCAN, with Bader's analysis of the density", "program": "our DFT code", "known_error": "In our tests on over 100 crystals, our DFT code's and VASP's mean charges of an element differed by 0.01 e in the median, and by about 0.3 e at most, in perchlorates, where our DFT code's match a calculation with all the electrons."}, "notes": ["A Bader charge is not an oxidation state: in a salt it's usually smaller, and in an alloy it also counts how the atoms share the space.", "Our own script averages the atoms' charges, and gives any maximum of the density on a bond between two like atoms of a non-metal or metalloid to those atoms.", "Electrons between the atoms, as in an electride, count as an atom's unless the density has a maximum there."], "values": {"mean_charges_e": {"Rh": -0.68, "In": 0.69, "Ga": 0.65}, "mean_basin_volumes_Å3": {"Rh": 17.6, "In": 14.8, "Ga": 11.3}}, "structure": {"cell": {"a": 3.087, "c": 16.644}, "sites": [["Rh", "1a", 0, 0, 0], ["Rh", "2g", 0, 0, 0.2068], ["Rh", "2g", 0, 0, 0.4134], ["In", "2h", 0.5, 0.5, 0.1029], ["In", "2h", 0.5, 0.5, 0.3078], ["Ga", "1d", 0.5, 0.5, 0.5]], "relaxed_in": "r²SCAN", "starting_structure": "a calculated one from the Alexandria database"}, "ground_state": {"method": "r²SCAN", "program": "our DFT code", "energy_above_hull_meV_per_atom": 6, "magnetic_order": "none"}, "run_times": {"this_property": ["Our DFT code, r²SCAN single point with Bader charges (10 atoms, 512 k-points): 32 s on 4 vCPUs (AMD EPYC)."]}}